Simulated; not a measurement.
{"formula": "Ag6Mo10O33", "space_group": "P-1", "property": "point defect", "of": {"defect": "C on O's site", "site": ["O", "2i", 0.1864, 0.1756, 0.5188]}, "method": {"name": "HSE06 supercell at one k-point, with the atoms held where r²SCAN left them after a search in PBEsol, and corrected for its size", "program": "VASP 6.6.1, with our DFT code for the band gap and the permittivities, and pydefect 0.10.1 for the correction"}, "notes": ["Charges from +2 to −2 were calculated, in a supercell of 98 atoms whose images lie 9.5 Å apart. There, at one mean-value k-point, away from Γ, VASP relaxed 17 defect structures with PBEsol, and then, with r²SCAN, the best at each charge that the defect held. A relaxation stops, often at its first step in the second functional, once it is predicted to gain under 4 meV more in the first or 8 meV in the second, and that gain is counted. One that runs out of steps may have up to 50 meV left. The size correction (after Kumagai and Oba) uses a static permittivity of 12 to 30 by axis. Of three sites it is on the one that is lowest at a charge of −2, by 0.20 and 0.40 eV in PBEsol. Its other charges were started only there, and on another site its levels may differ. Of the 17 sites that O has, only three were calculated.", "Only the nearest neighbours are listed, so longer bonds may be left out.", "In such a compound of Mo, HSE06's gap may be too wide as well as too narrow, and the levels' depths err with it.", "The remaining notes are on the crystal's structure and ground state.", "r²SCAN puts Cu's and Ag's filled d levels too high, so such a compound's gap is typically 0.8 to 1.5 eV too narrow, and can close."], "caution": "Some of these results are doubtful; see the notes after them.", "values": {"host_band_gap_eV": 3.12, "stable_charges": null, "transition_levels": [{"charges": "+2/+1", "above_valence_band_eV": 1.75, "below_conduction_band_eV": 1.37}, {"charges": "+1/-2", "above_valence_band_eV": null, "below_conduction_band_eV": null}]}, "structure": {"cell": {"a": 7.527, "b": 8.18, "c": 11.269, "alpha": 83.68, "beta": 77.36, "gamma": 74.75}, "sites": [["Ag", "2i", 0.1606, 0.478, 0.2098], ["Ag", "2i", 0.347, 0.0146, 0.2474], ["Ag", "2i", 0.494, 0.4472, 0.7621], ["Mo", "2i", 0.0678, 0.7647, 0.5074], ["Mo", "2i", 0.1505, 0.2041, 0.97], ["Mo", "2i", 0.182, -0.0007, 0.6842], ["Mo", "2i", 0.2904, 0.797, 0.9836], ["Mo", "2i", 0.4348, 0.2281, 0.4922], ["O", "1a", 0, 0, 0], ["O", "2i", 0.0302, 0.0115, 0.3764], ["O", "2i", 0.0373, 0.6201, 0.6264], ["O", "2i", 0.0993, 0.1713, 0.7742], ["O", "2i", 0.1054, 0.6686, 0.0218], ["O", "2i", 0.1787, 0.2122, 0.1181], ["O", "2i", 0.1778, 0.6512, 0.3814], ["O", "2i", 0.1864, 0.1756, 0.5188], ["O", "2i", 0.215, 0.8273, 0.7879], ["O", "2i", 0.2574, 0.3539, 0.8887], ["O", "2i", 0.2937, 0.8242, 0.5303], ["O", "2i", 0.327, 0.8006, 0.1301], ["O", "2i", 0.3484, 0.0065, 0.9208], ["O", "2i", 0.3915, 0.3826, 0.5917], ["O", "2i", 0.4049, 0.3306, 0.3531], ["O", "2i", 0.4432, 0.0148, 0.6216], ["O", "2i", 0.4839, 0.6509, 0.9147]], "relaxed_in": "r²SCAN", "starting_structure": "a calculated one from the Materials Project"}, "ground_state": {"method": "r²SCAN", "program": "our DFT code", "energy_above_hull_meV_per_atom": 15, "magnetic_order": "none"}, "notes_on_the_results": {"notes": ["VASP then ran HSE06 on five of the defect's structures and on the perfect cell, with the atoms held. Those are the states that were stable in r²SCAN or might become so, and the hybrid hasn't tested any other charge. The valence-band top is the perfect cell's highest level, moved by r²SCAN's step from its k-point to the true top, and the gap of 3.1 eV is HSE06's by our DFT code.", "The study in r²SCAN has these doubts. The closed shell at a charge of 0 came out unstable beside a stable open one, from whose structure it wasn't started. So a lower form or spin of it may have been missed, and its energy and levels aren't settled. The hybrid ran only on its structures, so a level beside a charge of 0 isn't settled here either.", "As the Fermi level rises through the gap, the defect's charge seems to go from +2 to +1, then −2. (+2/+1) lies 1.75 eV above the valence-band top and 1.37 eV below the conduction-band bottom. (+1/−2) isn't settled, and came out 2.28 eV above the valence-band top and 0.84 eV below the conduction-band bottom. It takes more than one electron at once (negative U), and there the charge 0 lies 0.36 eV higher and −1 lies 0.35 eV higher.", "Counting from the valence-band top, the study from r²SCAN's energies, in the same gap, has (+2/+1) at 1.63 eV; (+1/−2) at 2.11 eV. Not all of that study's levels are settled.", "At a charge of −2, it has 3 Mo at 1.88 to 2.19 Å, where O had 3 Mo at 1.93 to 2.23 Å. At a charge of +1, with one unpaired electron and 75% of the atoms' spin on one C and two O, it has 1 O at 1.33 Å and 2 Mo at 2.10 Å, where O had 3 Mo at 1.93 to 2.23 Å (of which 1 Mo is now 2.76 Å away), and lies 0.5 Å off the site, and one O atom has moved 0.9 Å towards the defect's site. At a charge of +2, it has 1 O at 1.24 Å and 1 Mo at 2.10 Å, where O had 3 Mo at 1.93 to 2.23 Å (of which 2 Mo are now 2.25 to 3.00 Å away), and lies 0.7 Å off the site, and one O atom has moved 0.9 Å towards the defect's site.", "At a charge of +2, HSE06 leaves a force of 0.7 eV/Å, net of any in the perfect cell, on an atom, so that state might gain up to some tenths of an eV by relaxing."], "on_the_method": {"known_error": "Only two deep acceptors' levels were checked, which were 0.06 and 0.13 eV deeper than measured."}}, "run_times": {"this_property": ["Our DFT code, r²SCAN single point (49 atoms, 18 k-points): 11 s on 16 vCPUs (AMD EPYC).", "Our DFT code, HSE06 single point with band energies (49 atoms, 18 k-points, bands at 4 k-points): 8.1 min on 32 vCPUs (AMD EPYC).", "Our DFT code, r²SCAN single point with band energies (49 atoms, 32 k-points, bands at 4 k-points): 18 s on 16 vCPUs (AMD EPYC).", "Our DFT code, r²SCAN DFPT Γ-point phonons, permittivity and Born charges with their ground state (49 atoms, 32 k-points, further k-points of its own for the field's response): 8.8 min on 16 vCPUs (AMD EPYC).", "Our DFT code, r²SCAN DFPT Γ-point phonons with their ground state (49 atoms, 96 k-points): 34 min on 16 vCPUs (AMD EPYC).", "pydefect, finite-size charge corrections, 22 runs: 2 to 4 s each on 4 vCPUs, summing to 71 s.", "Its runs, timed or not, include those on the perfect crystal, and the semilocal search for the defect's structures."]}}